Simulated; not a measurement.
{"formula": "AmOF", "space_group": "R-3m", "property": "relaxed structure and formation energy", "method": {"name": "r²SCAN", "program": "dft", "known_error": "On compounds of Pa to Cm in our tests, with or without rVV10, it missed over 50 measured formation enthalpies by 0.07 to 0.08 eV per atom and 147 volumes by 2.2% on average."}, "notes": ["DFT took every step of the relaxation. No distortion of lower symmetry was looked for, except any that an order of spins or orbitals brings, so the crystal may be unstable against one.", "The values with spin–orbit coupling rest on a further run, with no atom moved and the spins started along c. All the others leave it out. With Pa to Cm we haven't tested the coupling's effect on the formation energy against measurement, and it can differ much between functionals and between programs.", "The hull is built from a list of measured and predicted phases of these elements, in the same method. Most of those were relaxed by a learned potential and then loosely by DFT, which in a few left the potential's cell as it was.", "In our tests the cohesive energies of Th to Cm missed by up to 1 eV per atom.", "The density takes Am's mass number as 243.", "Nearly all the compounds of Am from which the hull is built are copies of like elements' compounds, so a missing competing phase is likelier than usual.", "A partly filled 5f shell has several states in r²SCAN, and a calculation can end in one that is up to 0.1 eV per atom above the lowest, with another gap and another ranking of the magnetic orders. In our tests against measurement, r²SCAN bound trivalent americium too weakly, by about 0.8 eV for each Am atom, and tetravalent by 0.4. So it can make americium divalent where it really isn't.", "The moments on americium are the spins alone, without the orbital moment. In trivalent americium, the usual kind, the orbital moment cancels the spin, so americium may really have no moment.", "Americium has no stable isotope, so this crystal is radioactive.", "Its two gaps alone don't show whether spin–orbit coupling has inverted the bands.", "With spin–orbit coupling a gap in r²SCAN is usually too narrow, unless the bands are inverted, so it needn't be nearer the real one than the gap without.", "r²SCAN can choose the wrong magnetic order, or give one to a crystal that really has none."], "structure": {"cell": {"a": 3.95, "c": 19.601}, "sites": [["Am", "6c", 0, 0, 0.2415], ["O", "6c", 0, 0, 0.1231], ["F", "6c", 0, 0, 0.3705]], "relaxed_in": "r²SCAN", "before_relaxation": {"source": "a guess, made by putting other elements into another crystal's structure, with its cell estimated from like compounds, by learned potentials and a fit to DFT's volumes", "space_group": "R-3m", "cell": {"a": 3.946, "c": 19.687}, "sites": [["Am", "6c", 0, 0, 0.2414], ["O", "6c", 0, 0, 0.1228], ["F", "6c", 0, 0, 0.3703]]}}, "values": {"formation_energy_eV_per_atom": -3.672, "energy_above_hull_meV_per_atom": 0, "cohesive_energy_eV_per_atom": 5.67, "band_gap_eV": 0.75, "gap_is_direct": true, "least_direct_gap_eV": 0.75, "density_g_per_cm3": 10.46, "volume_Å3_per_atom": 14.71, "magnetic_order": "antiferromagnetic", "kind_of_order_is_decided_in_this_method": true, "net_moment_μB_per_formula_unit": 0.0, "formation_energy_with_spin_orbit_eV_per_atom": -3.709, "band_gap_with_spin_orbit_eV": 0.5, "dimensions_of_bonding": 3, "is_polar": false, "nearest_neighbours_Å": {"Am–O": 2.32, "Am–F": 2.52}, "neighbours": {"Am": "4 O (1 at 2.32 and 3 at 2.36 Å) and 4 F (3 at 2.52 and 1 at 2.53 Å) [AmO₄F₄ cube]", "O": "4 Am (1 at 2.32 and 3 at 2.36 Å)", "F": "4 Am (3 at 2.52 and 1 at 2.53 Å)"}, "shortest_distances_of_other_pairs_Å": {"Am–Am": 3.72}, "lowest_mixture_of_other_formulas": [{"formula": "Am5O4F7", "space_group": "C2", "share_of_atoms": 0.762, "formation_energy_eV_per_atom": -3.741, "structure_is_by_analogy": true}, {"formula": "Am2O3", "space_group": "Ia-3", "share_of_atoms": 0.238, "formation_energy_eV_per_atom": -3.215}], "energy_above_that_mixture_meV_per_atom": -56}, "notes_on_the_results": {"notes": ["Through its 4 O and 4 F, Am shares edges with 12 Am.", "The formation energy is relative to distorted double hcp Am (antiferromagnetic in r²SCAN, unlike the real metal), O₂ molecules and F₂ molecules.", "Another structure of this formula, one built by analogy with a form of TmOF, in space group P4/nmm, lies 1 meV per atom below the crystal, which counts as a tie, and has nearly the same volume.", "The relaxed crystal is itself among the listed phases, one built by analogy with a form of CeOF.", "The band gap is direct, at Γ. The conduction bands are as low at the zone-boundary point k = (0, 0, 1.5), to within 0.01 eV. r²SCAN puts the filled 5f levels of americium too high and the empty ones too low, so the real gap may be much wider than r²SCAN's, as it was by 1.5 to 2 eV in our tests of three dioxides. Here k is in the reciprocal axes of the conventional cell."]}, "run_times": {"relaxation_and_ground_state": ["r²SCAN single point, 13 runs (spin-polarised): from 12 s (6 atoms, 108 k-points) to 70 s (12 atoms, 128 k-points, light settings) on 4 vCPUs (Intel Xeon), summing to 8.8 min.", "r²SCAN relaxation (6 atoms, 242 k-points, spin-polarised, 6 steps): 32 s on 4 vCPUs (AMD EPYC).", "r²SCAN relaxation (6 atoms, 500 k-points, spin-polarised, 6 steps): 28 s on 16 vCPUs (AMD EPYC).", "r²SCAN single point with band energies (6 atoms, 500 k-points, bands at 155 k-points, spin-polarised): 17 s on 16 vCPUs (AMD EPYC).", "r²SCAN single point with band energies, 2 runs (6 atoms, spin-polarised): 39 s (196 k-points, bands at 7 k-points) and 1.8 min (500 k-points, bands at 13 k-points) on 4 vCPUs (Intel Xeon).", "r²SCAN+SOC single point with band energies (6 atoms, 196 k-points, bands at 7 k-points): 1.8 min on 4 vCPUs (Intel Xeon).", "r²SCAN+SOC single point with band energies (6 atoms, 196 k-points, with a search for the band edges over many further k-points): 64 s on 16 vCPUs (Intel Xeon).", "Together these used 83 vCPU-minutes."]}}